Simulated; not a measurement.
{"material": "amorphous Si₆₉Ca₂₆Y₅ oxynitride with 64% N", "family": "silicate glasses and oxynitrides", "design": {"base": "Si", "second": "Ca", "second_percent": 26, "third": "Y", "third_percent": 5, "fourth": null, "fourth_percent": 0, "nitrogen": 64}, "nominal_atomic_percent": {"Ca": 11.31, "N": 36.16, "O": 20.34, "Si": 30.01, "Y": 2.17}, "method": "One cell of this glass, which learned potentials quenched from the melt and DFT then relaxed. One cell's values scatter about the glass's. Springs kept the hot anions from pairing. So fast a quench leaves more disorder than a real glass has, and the composition may really crystallise or unmix. VASP then calculated the cells in r²SCAN+rVV10 at one k-point, without spin. A cell counts as relaxed if no force is over 0.15 eV/Å. A learned potential proposes how the ions follow a strain or a field, and directions in which it slides are pinned. That can leave one cell's modulus a fifth too high. The moduli are Voigt's averages, an upper bound. Neighbours are counted within 1.32 times the cation's usual distance to its three nearest anions, and their means are over the cations. The mean bond length averages each kind of bond's median. The formation energy is from the elements' crystals and molecules, whose runs had their own cutoff and k-meshes, with no correction. The electrons' responses are plain r²SCAN's. The spectrum is of independent electrons on a finer mesh, with the empty bands raised by HSE06's shift. Tauc's line is fitted where α is 30,000 to 200,000 per cm, and no gap is given where it ends well below the cells' lowest transitions. The index is at 633 nm, from ε∞ in a finite field, with that spectrum's dispersion.", "check_against_measurements": {"summary": "Against measurements on dense films and bulk glasses of oxides and oxynitrides, this method's mean error, and its root-mean-square error in a change, were: density 1% low and 5% (45 cases); Young's modulus 18% low and 21% (29 cases); index 1% high and 3% (34 cases); dielectric constant κ 3% low and 37% (76 cases); Tauc gap 13% low and 23% (31 cases, and 1 with no value). Over amorphous materials of all sorts, they were 1% high and 2% for 50 bond lengths, and 1% high and 13% for 53 coordination numbers. No formation energy or thermal conductivity was compared.", "properties": {"density": {"bar": "met", "least_change_taken_as_resolved": "12%"}, "Young's modulus": {"bar": "missed, with an error in a change of 21% (23% among films), against a bar of 11% and 64% for predicting no change", "least_change_taken_as_resolved": "26%"}, "refractive index": {"bar": "missed, with an error in a change of 4.1% among films, against a bar of 3.5% and 19% for predicting no change", "least_change_taken_as_resolved": "7%"}, "dielectric constant κ": {"bar": "missed, with an error in a change of 37% (45% among films), against a bar of 15% and 90% for predicting no change", "least_change_taken_as_resolved": "45%"}, "Tauc gap": {"bar": "missed, with an error in a change of 23%, against a bar of 9% and 39% for predicting no change", "least_change_taken_as_resolved": "26%"}, "mean bond length": {"bar": "missed, with an error in a change of 2.7% among films, against a bar of 2% and 22% for predicting no change", "least_change_taken_as_resolved": "4%"}, "mean coordination number": {"bar": "missed, with an error in a change of 13% (15% among films), against a bar of 10% and 69% for predicting no change", "least_change_taken_as_resolved": "17%"}}}, "atoms_in_the_cell": {"Ca": 12, "N": 37, "O": 21, "Si": 30, "Y": 3}, "density_g_per_cm3": 3.176, "youngs_modulus_gpa": 145.131, "mean_coordination": 4.711, "mean_bond_length_angstrom": 2.022, "formation_energy_ev_per_atom": -1.952, "bulk_modulus_gpa": 112.203, "shear_modulus_gpa": 56.497, "failures": [], "structure_from_the_learned_potential": {"cubic_cell_side_angstrom": 10.874, "positions_angstrom": {"Ca": [[8.665, 9.616, 1.875], [5.342, 0.242, 6.613], [8.327, 6.264, 10.488], [0.945, 10.039, 2.231], [4.488, 4.057, 1.409], [9.323, 4.697, 5.248], [5.914, 5.08, 7.394], [6.41, 1.215, 2.08], [2.472, 10.858, 8.344], [8.291, 0.11, 9.135], [3.87, 7.771, 7.026], [10.384, 4.245, 1.019]], "N": [[10.453, 3.481, 7.972], [4.81, 2.457, 3.272], [8.171, 0.536, 3.462], [8.23, 5.01, 7.51], [7.979, 6.083, 2.19], [4.112, 8.369, 0.039], [6.265, 2.284, 5.784], [0.427, 1.358, 6.173], [1.815, 2.182, 8.417], [8.059, 7.734, 8.431], [9.737, 9.874, 5.063], [5.277, 6.968, 8.755], [10.681, 0.488, 8.887], [2.013, 5.62, 8.056], [1.041, 6.372, 3.17], [6.379, 4.538, 3.874], [0.066, 1.531, 3.583], [8.583, 3.898, 10.13], [5.938, 6.234, 0.513], [0.669, 1.863, 0.406], [3.498, 5.309, 3.503], [3.407, 5.835, 10.811], [5.491, 7.127, 3.147], [1.484, 9.928, 4.544], [1.61, 8.127, 1.162], [3.365, 2.22, 10.718], [1.525, 3.702, 2.328], [1.312, 4.28, 10.074], [8.943, 3.487, 2.95], [1.016, 4.152, 5.053], [2.104, 10.487, 10.699], [8.113, 2.143, 7.956], [4.851, 10.849, 0.863], [3.965, 3.979, 8.674], [10.501, 6.33, 8.496], [2.569, 1.019, 2.233], [5.427, 6.692, 5.63]], "O": [[10.306, 8.343, 2.662], [3.989, 8.594, 4.54], [5.928, 2.913, 10.056], [8.951, 2.365, 5.307], [6.635, 8.697, 1.357], [10.238, 10.327, 0.534], [1.87, 8.201, 9.187], [2.529, 2.062, 4.78], [6.398, 9.41, 9.77], [7.768, 1.331, 0.198], [6.896, 9.169, 4.541], [4.562, 4.201, 5.547], [10.377, 6.438, 0.688], [9.436, 6.845, 6.02], [5.811, 9.061, 7.243], [6.843, 3.519, 1.395], [7.693, 0.177, 6.256], [1.318, 7.852, 6.693], [4.109, 0.148, 4.366], [3.311, 10.003, 6.586], [4.52, 1.221, 8.42]], "Si": [[8.735, 3.649, 8.417], [5.573, 3.194, 4.611], [9.116, 1.977, 3.675], [0.912, 2.471, 4.878], [2.393, 8.722, 10.695], [5.027, 5.643, 4.296], [0.457, 4.801, 8.638], [2.851, 5.002, 9.498], [1.772, 2.635, 10.092], [0.18, 0.021, 5.066], [0.306, 7.199, 1.831], [5.648, 8.032, 4.595], [6.444, 8.224, 8.469], [7.583, 4.489, 2.611], [4.758, 6.771, 10.341], [8.115, 10.328, 4.834], [1.794, 4.863, 3.562], [3.094, 9.896, 5.008], [5.474, 9.413, 0.279], [1.119, 7.143, 8.107], [3.543, 1.474, 3.603], [7.749, 1.865, 6.364], [0.226, 1.826, 7.882], [1.223, 2.122, 2.069], [8.944, 6.58, 7.575], [0.332, 0.329, 10.486], [4.513, 2.51, 9.374], [3.34, 0.651, 0.661], [6.577, 6.971, 1.852], [7.404, 2.889, 10.791]], "Y": [[2.799, 3.662, 6.752], [0.05, 7.889, 4.857], [3.339, 7.061, 2.138]]}}, "structure_relaxed_by_dft": {"cubic_cell_side_angstrom": 10.853, "positions_angstrom": {"Ca": [[8.632, 9.602, 1.846], [5.325, 0.23, 6.589], [8.32, 6.255, 10.452], [0.914, 10.031, 2.204], [4.484, 4.087, 1.411], [9.35, 4.663, 5.293], [5.886, 5.073, 7.383], [6.406, 1.212, 2.079], [2.44, 10.82, 8.306], [8.283, 0.078, 9.104], [3.843, 7.749, 7.027], [10.374, 4.242, 1.018]], "N": [[10.429, 3.496, 7.926], [4.806, 2.447, 3.255], [8.162, 0.54, 3.468], [8.192, 5.019, 7.532], [7.988, 6.065, 2.169], [4.103, 8.361, 0.057], [6.237, 2.276, 5.792], [0.44, 1.355, 6.159], [1.794, 2.169, 8.428], [8.045, 7.757, 8.418], [9.717, 9.847, 5.063], [5.257, 6.963, 8.748], [10.647, 0.488, 8.852], [2.018, 5.624, 8.044], [1.033, 6.362, 3.156], [6.378, 4.521, 3.87], [0.078, 1.534, 3.567], [8.589, 3.879, 10.124], [5.953, 6.21, 0.496], [0.659, 1.847, 0.417], [3.494, 5.307, 3.48], [3.394, 5.832, 10.813], [5.511, 7.095, 3.148], [1.476, 9.899, 4.506], [1.597, 8.122, 1.154], [3.364, 2.229, 10.702], [1.521, 3.693, 2.312], [1.3, 4.276, 10.052], [8.947, 3.485, 2.954], [1.03, 4.143, 5.043], [2.098, 10.472, 10.674], [8.097, 2.14, 7.957], [4.85, 0.0, 0.856], [3.966, 3.985, 8.675], [10.472, 6.331, 8.474], [2.559, 1.009, 2.232], [5.406, 6.676, 5.632]], "O": [[10.273, 8.339, 2.638], [3.946, 8.536, 4.475], [5.937, 2.868, 10.029], [8.929, 2.36, 5.309], [6.62, 8.681, 1.339], [10.203, 10.279, 0.497], [1.877, 8.206, 9.151], [2.549, 2.042, 4.781], [6.365, 9.411, 9.733], [7.775, 1.302, 0.21], [6.87, 9.158, 4.534], [4.545, 4.198, 5.519], [10.361, 6.417, 0.67], [9.405, 6.827, 6.004], [5.784, 9.035, 7.206], [6.844, 3.497, 1.399], [7.674, 0.171, 6.261], [1.308, 7.84, 6.666], [4.119, 0.121, 4.344], [3.298, 9.965, 6.554], [4.467, 1.242, 8.365]], "Si": [[8.718, 3.647, 8.41], [5.569, 3.179, 4.6], [9.106, 1.976, 3.674], [0.928, 2.463, 4.865], [2.393, 8.709, 10.671], [5.024, 5.617, 4.296], [0.456, 4.803, 8.615], [2.841, 5.009, 9.5], [1.76, 2.634, 10.088], [0.184, 0.009, 5.065], [0.302, 7.192, 1.815], [5.64, 8.005, 4.59], [6.419, 8.216, 8.448], [7.587, 4.48, 2.611], [4.745, 6.76, 10.341], [8.098, 10.303, 4.834], [1.795, 4.85, 3.544], [3.081, 9.85, 4.973], [5.46, 9.408, 0.276], [1.11, 7.138, 8.087], [3.547, 1.453, 3.589], [7.728, 1.86, 6.368], [0.212, 1.833, 7.861], [1.209, 2.111, 2.078], [8.912, 6.584, 7.566], [0.322, 0.323, 10.447], [4.504, 2.509, 9.361], [3.33, 0.661, 0.658], [6.579, 6.947, 1.84], [7.412, 2.866, 10.776]], "Y": [[2.818, 3.613, 6.761], [0.039, 7.861, 4.835], [3.315, 7.136, 2.24]]}}, "run_times": ["melt and quench on the learned potential PET-MAD-S 1.6 (with VASP's single points, to correct its pressure), 6 runs (99 to 103 atoms): 5,212 to 8,618 s each on 4 vCPUs (AMD EPYC).", "r²SCAN+rVV10 relaxation in VASP, 6 runs (99 to 103 atoms): 222 to 782 s each on 16 vCPUs (AMD EPYC, Intel Xeon).", "r²SCAN response to a field in VASP, 4 runs (99 to 101 atoms): 1,284 to 1,947 s each on 16 vCPUs (AMD EPYC).", "r²SCAN+rVV10 force constants in VASP, 4 runs (99 to 101 atoms): 500 to 549 s each on 16 vCPUs (AMD EPYC, Intel Xeon).", "r²SCAN+rVV10 elastic constants in VASP, 6 runs (99 to 103 atoms): 742 to 1,231 s each on 16 vCPUs (AMD EPYC, Intel Xeon).", "HSE06 levels in VASP, 4 runs (99 to 101 atoms): 105 to 295 s each on 16 vCPUs (AMD EPYC, Intel Xeon).", "r²SCAN optical spectrum in VASP, 4 runs (99 to 101 atoms): 428 to 712 s each on 16 vCPUs (AMD EPYC, Intel Xeon)."]}